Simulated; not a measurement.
{"formula": "LiCoO2", "space_group": "R-3m", "property": "the elastic constants, and the bulk, shear and Young's moduli, in a hybrid", "method": {"name": "small strains in a hybrid, starting from the crystal as relaxed in PBE0", "program": "dft", "run_in": "PBE0", "as_run": ["The DFT code strained the relaxed crystal in PBE0. Its stresses are corrected for a coarse k-mesh by runs of r²SCAN."], "by_quantity": ["bulk modulus: PBE0, Hill's mean"], "in_general": "The crystal is strained slightly along each independent direction, in the hybrid that relaxed it and its own magnetic order. Each cell's atoms are relaxed on a coarse k-mesh, and r²SCAN's change of stress on a fine one corrects for that, except in a magnetic or correlated insulator, or where a strain nearly closes r²SCAN's gap. The moduli are Hill's means at 0 K. The DFT code relaxes the crystal and each strained cell's atoms, and gives the stresses. Our own scripts combine them and fit the constants."}, "notes": ["The DFT code strained the relaxed crystal in PBE0. Its stresses are corrected for a coarse k-mesh by runs of r²SCAN."], "structure": {"cell": {"a": 2.797, "c": 14.002}, "sites": [["Li", "3a", 0, 0, 0], ["Co", "3b", 0, 0, 0.5], ["O", "6c", 0, 0, 0.239]], "relaxed_in": "PBE0", "starting_structure": "a measured one from the Crystallography Open Database"}, "values": {"bulk_modulus_in_GPa": 168, "shear_modulus_in_GPa": 104, "Young's_modulus_in_GPa": 259}, "notes_on_the_results": {"notes": ["Elastic constants in GPa (atoms relaxed under strains of about 1%, x along a and y in the plane of a and b): C₁₁ = 421, C₁₂ = 108, C₁₃ = 64.6, C₃₃ = 252, C₄₄ = 63.3, C₁₄ = −7.4.", "A polycrystal, by Hill's mean: bulk modulus 168 GPa, shear modulus 104 GPa, Young's modulus 259 GPa, Poisson's ratio 0.24.", "Held at the hybrid's lattice and not its own, and with its atoms relaxed, r²SCAN gives a bulk modulus of 168 GPa and a shear modulus of 103 GPa."]}, "run_times": {"this_calculation": ["r²SCAN relaxation in a fixed cell for the elastic constants, 5 runs (4 atoms, 578 k-points): from 5 s (3 steps) to 21 s (4 steps) on 4 vCPUs, summing to 66 s.", "PBE0 relaxation in a fixed cell for the elastic constants, 4 runs (4 atoms, 196 k-points): from 18 s (2 steps) to 40 s (3 steps) on 16 vCPUs, summing to 96 s.", "r²SCAN single point for the elastic constants, 8 runs (4 atoms): from 3 s (196 k-points) to 5 s (578 k-points) on 4 vCPUs, summing to 27 s.", "Together these used 32 vCPU-minutes."]}}